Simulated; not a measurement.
{"formula": "MgNi3B2", "space_group": "P6_422", "property": "Seebeck coefficient against doping and temperature", "of": {"carriers": "holes"}, "method": {"name": "Boltzmann equation at a constant relaxation time, on r²SCAN's bands with spin–orbit coupling", "program": "The DFT code and BoltzTraP2 26.3.1", "known_error": "In our tests on six undoped semimetals at 300 K, it had the wrong sign in four, and missed the measured coefficients by 9 to 177 μV/K. In later tests with the DFT code on ScAs and WSi₂, whose bands overlap by over 1 eV, it had the right signs, and missed their small coefficients by up to 7 μV/K. Our only test on a doped crystal whose bands overlap by over 0.1 eV in r²SCAN was Cu₃SbSe₄, which is really a semiconductor, and there it missed measured coefficients by up to 340 μV/K. Our checks add no k-points between the lines that a note describes, so a value can occasionally be off by several times what they show, above all where many bands cross near an edge, as in a supercell."}, "notes": ["Each mass is that of one parabolic band with as many holes and the same conductivity or Seebeck coefficient. Those are of the holes alone, and count the undoped crystal's own among them.", "The values without an axis are for grains of all orientations side by side.", "While one sign of carrier conducts, the coefficient depends on how the relaxation time changes with energy, and not on its length. The second set of values has scattering in proportion to the density of states, which in doped crystals missed measurements by more, nearly always falling short, and sometimes had the wrong sign. Among undoped semimetals it had the measured sign in CoSi, NbP, NbAs, TaAs and ScAs, but on r²SCAN's bands not in Fe₂VAl.", "Doping only moves the Fermi level in the static crystal's bands, which is crude at 10²¹ per cm³. Phonon drag and polarons are left out, and whether the crystal can be so doped or so heated isn't calculated."], "caution": "Some of these results are doubtful; see the notes after them.", "values": {"net_doping_per_cm3": [1e+18, 1e+19, 1e+20, 1e+21], "seebeck_coefficient_microvolt_per_K": {"300 K": [28, 28, 30, 43], "600 K": [35, 35, 37, 50], "900 K": [26, 26, 27, 38]}, "seebeck_coefficient_with_scattering_by_density_of_states_microvolt_per_K": {"300 K": [14, 14, 12, -2], "600 K": [12, 12, 12, 9], "900 K": [8, 8, 9, 13]}, "seebeck_coefficient_by_axis_microvolt_per_K": {"a": {"300 K": [31, 32, 35, 57], "600 K": [27, 28, 31, 53], "900 K": [8, 8, 10, 25]}, "c": {"300 K": [25, 25, 25, 27], "600 K": [43, 43, 44, 46], "900 K": [51, 51, 51, 54]}}, "conductivity_over_relaxation_time_1e18_per_ohm_m_s": {"300 K": [65, 65, 66, 83], "600 K": [76, 76, 77, 87], "900 K": [88, 88, 88, 94]}, "conductivity_over_relaxation_time_by_axis_1e18_per_ohm_m_s": {"a": {"300 K": [47, 47, 48, 64], "600 K": [62, 62, 62, 71], "900 K": [76, 76, 77, 80]}, "c": {"300 K": [100, 100, 100, 120], "600 K": [100, 100, 110, 120], "900 K": [110, 110, 110, 120]}}, "undoped_seebeck_coefficient_microvolt_per_K": {"300 K": 28, "600 K": 35, "900 K": 26}, "undoped_seebeck_coefficient_with_scattering_by_density_of_states_microvolt_per_K": {"300 K": 14, "600 K": 12, "900 K": 8}, "undoped_seebeck_coefficient_by_axis_microvolt_per_K": {"a": {"300 K": 31, "600 K": 27, "900 K": 8}, "c": {"300 K": 25, "600 K": 43, "900 K": 51}}, "undoped_conductivity_over_relaxation_time_1e18_per_ohm_m_s": {"300 K": 65, "600 K": 76, "900 K": 88}, "undoped_conductivity_over_relaxation_time_by_axis_1e18_per_ohm_m_s": {"a": {"300 K": 47, "600 K": 62, "900 K": 76}, "c": {"300 K": 100, "600 K": 100, "900 K": 110}}, "undoped_carriers_of_each_sign_per_cm3": {"300 K": 9e+20, "600 K": 1.2e+21, "900 K": 1.7e+21}, "fermi_level_below_the_valence_band_top_eV": {"300 K": [0.21, 0.21, 0.22, 0.26], "600 K": [0.21, 0.21, 0.21, 0.25], "900 K": [0.2, 0.2, 0.2, 0.24]}, "conductivity_mass_in_electron_masses": {"300 K": [0.61, 0.61, 0.62, 0.67], "600 K": [0.73, 0.73, 0.73, 0.79], "900 K": [0.91, 0.91, 0.92, 0.98]}, "seebeck_mass_in_electron_masses": {"300 K": [2.4, 2.4, 2.4, 3.1], "600 K": [2.7, 2.7, 2.7, 2.9], "900 K": [2.6, 2.6, 2.6, 2.5]}, "highest_power_factor_over_relaxation_time_1e10_W_per_m_K2_s": {"300 K": 15, "600 K": 22, "900 K": 13}, "doping_at_that_power_factor_per_cm3": {"300 K": 1e+21, "600 K": 1e+21, "900 K": 1e+21}, "seebeck_coefficient_at_that_power_factor_microvolt_per_K": {"300 K": 43, "600 K": 50, "900 K": 38}, "overlap_of_these_bands_eV": 0.41}, "structure": {"cell": {"a": 4.843, "c": 8.693}, "sites": [["Mg", "3a", 0, 0, 0], ["Ni", "3d", 0.5, 0, 0.5], ["Ni", "6f", 0.5, 0, 0.2076], ["B", "6i", 0.3868, 0.7736, 0]], "relaxed_in": "r²SCAN", "starting_structure": "a calculated one from the Materials Project"}, "ground_state": {"method": "r²SCAN", "program": "dft", "energy_above_hull_meV_per_atom": 0, "magnetic_order": "none"}, "notes_on_the_results": {"notes": ["The undoped crystal's own electrons and holes change the coefficient by 10 μV/K or more up to 10²¹ per cm³ at 300 K, up to 10²¹ at 600 K and up to 10²¹ at 900 K, and the second set's often at heavier doping and lower temperature too. Those values hang on the overlap, and on giving electrons and holes the same relaxation time. r²SCAN can close a real gap.", "The bands have an overlap of 0.41 eV, against an overlap of 0.42 eV without spin–orbit coupling. A narrow gap or an overlap can change much with the method, and these results with it.", "Within 0.3 eV of their top, the valence bands have maxima at Γ (one valley), at Γ (one valley, 0.05 eV lower), at a point near k = (0.19, 0.19, 0.5) (6 valleys, in one spin–orbit branch, 0.20 eV lower) and at a point near k = (0.19, 0.19, 0.5) (6 valleys, in one spin–orbit branch, 0.22 eV lower). Here k is in the reciprocal axes of the conventional cell. Valleys with a barrier of under 15 meV between them count as one. Where the coupling parts the spins, a valley that is named for a point may lie beside it. Where two bands cross, the interpolation can make the crossing look like a valley.", "The sums count the calculated bands' states within 1.2 eV of the band edges, with BoltzTraP2's limit on the Fermi function's argument (fd._FD_XMAX) set to 60. For the second set, our script finds the mean squared velocity at each energy in bins of 0.005 meV, on up to eight randomly shifted k-meshes.", "BoltzTraP2 interpolated the bands from 2,048 k-points that symmetry leaves distinct, and misses further points near the edges by about 1 meV. The crystal's lattice planes lie up to 8.7 Å apart, so each k-point near a band edge was put on a line of 20 across the zone, at right angles to those planes. As a check, the sums were repeated with lines of half as many, and with a Fourier series that is smoother from one line to the next, and on a coarser mesh of the interpolated bands, each time with other random shifts. That changes the given tables of Seebeck coefficients and conductivities by 1% or less, with a coefficient's size taken as at least 86 μV/K and at most 500.", "If the real crystal has a gap, even HSE06 may leave it too narrow or closed, since the structure was relaxed without one, which can move the bonds that set it.", "The undoped values hang on the overlap, and the coefficient above all on the assumption that electrons and holes have the same relaxation time.", "The highest power factor is sought among the dopings of 10¹⁷ to 10²¹ per cm³ that give the coefficient the carriers' own sign, and leave the Fermi level within 0.5 eV of the overlap. At 300, 600 and 900 K it is still rising at one of those limits. At 300, 600 and 900 K its coefficient is under 100 μV/K in size, so the carriers' own conduction of heat would leave a poor thermoelectric."]}, "run_times": {"this_property": ["r²SCAN+SOC single point with band energies, 14 runs (18 atoms, 405 k-points): from 56 s (bands at 30 k-points) to 2.7 min (bands at 168 k-points) on 16 vCPUs, summing to 28 min.", "BoltzTraP2, band interpolation and Boltzmann transport, 4 runs (18 atoms, 34 bands): from 2.3 min to 5.1 min (both of those: 2,048 irreducible k-points) on 4 vCPUs (AMD EPYC), summing to 14 min.", "BoltzTraP2, band interpolation and search for valleys (18 atoms, 34 bands, 541 irreducible k-points): 37 s on 4 vCPUs (AMD EPYC).", "Together these used 8.4 vCPU-hours."]}}